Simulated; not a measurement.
{"formula": "Rb2NiIO6", "space_group": "C2/m", "property": "band gap", "method": {"name": "HSE06, without phonons or spin–orbit coupling, but for the values that name the coupling", "program": "dft", "known_error": "In our tests on 44 magnetic insulators of 3d metals, HSE06 missed the measured gap, mostly an edge of absorption, by 0.7 eV on average, and was usually too wide."}, "notes": ["Whether the gap is direct is judged in the zone of the magnetic cell, which is twice as large as the crystal's primitive cell and folds its bands.", "Excitations within a partly filled d shell can absorb light far below this gap.", "That is with the moments along c, and is only an estimate, since a magnet's band edges may be other states in the two methods.", "The remaining notes are on the crystal's structure and ground state.", "r²SCAN can choose the wrong magnetic order, or give one to a crystal that really has none."], "structure": {"cell": {"a": 10.738, "b": 6.043, "c": 5.151, "beta": 94.1}, "sites": [["Rb", "4i", 0.3299, 0, 0.7939], ["Ni", "2a", 0, 0, 0], ["I", "2c", 0, 0, 0.5], ["O", "4i", 0.1446, 0, 0.3202], ["O", "8j", 0.0611, 0.2062, 0.7606]], "relaxed_in": "r²SCAN", "starting_structure": "a calculated one from the Alexandria database"}, "values": {"band_gap_eV": 2.72, "gap_type": "indirect", "least_direct_gap_eV": 2.78, "band_gap_with_spin_orbit_eV": 2.72, "sizes_of_the_largest_moments_within_atomic_spheres_μB": {"Ni": 0.87, "O": 0.1}}, "ground_state": {"method": "r²SCAN", "program": "dft", "energy_above_hull_meV_per_atom": 69, "band_gap_eV": 1.18, "band_gap_with_spin_orbit_eV": 1.18, "magnetic_order": "antiferromagnetic"}, "notes_on_the_results": {"notes": ["Spin–orbit coupling doesn't change the gap in r²SCAN on this structure, and so is taken not to change HSE06's.", "The remaining notes are on the crystal's structure and ground state.", "The crystal's relaxation began in space group P-3m1 with 10 atoms in the primitive cell, and didn't keep that symmetry."]}, "run_times": {"this_property": ["HSE06 single point with band energies (20 atoms, 24 k-points, bands at 4 k-points, spin-polarised): 66 s on 16 vCPUs (Intel Xeon)."]}}